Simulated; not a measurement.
{"property": "XPS core-level shifts at a defect", "host": "wurtzite GaN", "formula": "GaN", "space_group": "P6_3mc", "defect": "B on a site of Ga next to Ca on a site of Ga", "symbol": "B_Ga–Ca_Ga(-1)", "charge": -1, "series": ["Core-level shifts of B in wurtzite GaN", "Core-level shifts of Ca in wurtzite GaN", "Core-level shifts of the host's atoms around a guest on a site of Ga next to Ca on a site of Ga in wurtzite GaN"], "method": "Every value is calculated by DFT, and not measured, in the plane-wave PAW program VASP 6.6.1. The cell has 156 sites, on a lattice from r²SCAN in our DFT code, with one mean-value k-point, a cutoff of 410 eV, a finer grid for the density than usual and the PAW files B_GW, Ca_sv, Ga_d_GW and N. The start is the lowest state of this charge in an earlier search of many sites, shapes and spins, in r²SCAN and HSE06. Its relaxation is in the meta-GGA r²SCAN, as a closed shell. That state's bonds, charges and core levels are used to choose at most three atoms, within 5.5 Å of the defect. On that structure, r²SCAN, the screened hybrid HSE06 and the GGA PBEsol give each one's binding energy as the difference of two total energies (ΔSCF), without and with a whole core hole. Its electron leaves the cell, the valence electrons relax, and the atoms and the other core electrons are held. The hole has no spin, and there is no spin–orbit coupling. Such an energy holds a constant of the PAW file, so only its shift is given, from a reference in the same supercell. Our own code aligns each cell with the perfect one by its far atoms' core levels, and takes out the potential of a charged defect's images, as Kumagai and Oba's point charges (Phys. Rev. B 89, 195205) in the crystal's calculated static permittivity. Bader charges are from critic2, with the smooth valence density summed in the whole density's basins, so they can differ from all-electron ones. The warm-ups start from neutral atoms' density, which in a charged cell draws a harmless warning from VASP's mixer (BRMIX).", "definitions": "A positive shift is to a higher binding energy. It's that between two peaks of one sample, with one Fermi level, in the limit of few defects. A defect that moves the Fermi level also moves all the peaks together, which isn't counted. A charged defect's own potential is counted, with no screening by free carriers or by a nearby defect of the other sign. The initial-state part is from the Kohn–Sham core level in the ground state, and the screening part is the rest, which is negative where the electrons screen the hole better than at the reference. The final state is the one that an SCF with a closed shell reached, and there are no satellites, widths or intensities. Few atoms lie beside a dilute defect, so a shift doesn't show that its peak could be seen. A small v is a vacancy.", "lab_check": "This method missed its lab check, whose mark was a mean miss of 25%. On 36 shifts of a host's atom with one or two known bonds changed, r²SCAN's mean miss was 0.63 eV, or 56% of the measured shifts' mean size (59% in HSE06 and 52% in PBEsol). Of the 34 that were measured at 0.3 eV or more, it gave 33 the right sign and 1 almost no shift, but it gave the smaller shift of Si–H in silicon the wrong sign. All are lines of O, C, Si, Ge or As, so no metal's line was checked, and none was measured at a lone defect in a bulk crystal. They are of the same bond at a surface, at an interface or in a film, where its strain, screening and charge differ. Our shift was too large in 13 of the 14 where our defect was charged (mostly O–H), and too small in 15 of the 22 where it was neutral. On 6 shifts between two forms of a guest, mostly in heavily doped or implanted samples, r²SCAN's mean miss was 2.55 eV (89%), with every sign right. Most of that miss is from two shifts in SiO₂ between forms of opposite charge, which it made about 2.5 times too large.", "known_error": "In our tests in r²SCAN, a cell about twice as large moved 35 shifts at 16 charged defects by a mean 0.02 eV (1.5% of their mean size) and at most 0.08, and 12 shifts at 6 neutral ones by a mean 0.04 eV (6%) and at most 0.15, at a deep defect in silicon. A cutoff of 600 eV with harder PAW files for the light elements moved 20 shifts by a mean 0.01 eV (0.7%). Like atoms' core levels in the perfect cells differ by up to 0.04 eV, and mostly by under 0.01, so a shift of under 0.1 eV means little. Searching 61 defects again, with three times the random moves, found a lower state at 7 of their 183 stable charges (4%).", "notes": ["In our test on one pair of gas molecules, the frozen core of this PAW file for B made the B 1s shift 7% larger than all-electron ΔSCF's in PySCF."], "lines": [{"line": "B 1s", "atom": "B1", "which": "the defect's own B", "neighbours_in_r²SCAN": "3 N at 1.46 to 1.56 Å", "Bader_charge_in_r²SCAN_e": 2.18, "against": "the line of B_Ga(0) in the same crystal", "shift_eV": {"r²SCAN": -0.74, "HSE06": -0.67, "PBEsol": -0.8}, "agreement_between_methods": "The three methods agree on the sign. They span 0.13 eV, or 18% of their mean size.", "parts_in_r²SCAN_eV": {"initial_state": -0.83, "screening": 0.09}, "alignment_and_images_included_in_r²SCAN_eV": -0.31, "reference_sites_in_r²SCAN": [{"neighbours": "4 N at 1.66 to 1.68 Å", "Bader_charge_e": 2.17}]}, {"line": "Ca 2p", "atom": "Ca2", "which": "the defect's own Ca", "neighbours_in_r²SCAN": "5 N at 2.22 to 2.89 Å", "Bader_charge_in_r²SCAN_e": 1.45, "against": "the line of Ca_Ga(-1) in the same crystal", "shift_eV": {"r²SCAN": 0.4, "HSE06": 0.39, "PBEsol": 0.38}, "agreement_between_methods": "The three methods agree on the sign. They span 0.02 eV, or 5% of their mean size.", "parts_in_r²SCAN_eV": {"initial_state": 0.4, "screening": 0.0}, "alignment_and_images_included_in_r²SCAN_eV": -0.04, "reference_sites_in_r²SCAN": [{"neighbours": "4 N at 2.22 to 2.24 Å", "Bader_charge_e": 1.43}]}, {"line": "N 1s", "atom": "N3", "which": "the N whose bonds the defect changes most, or one of several such, which is on or near a site of its own, 1.5 Å from the nearest part of the defect", "neighbours_in_r²SCAN": "1 B at 1.46 Å, 2 Ga at 1.94 Å and 1 Ca at 2.28 Å", "Bader_charge_in_r²SCAN_e": -1.9, "against": "the line of N in the perfect crystal", "shift_eV": {"r²SCAN": -0.7, "HSE06": -0.71, "PBEsol": -0.7}, "agreement_between_methods": "The three methods agree on the sign. They span 0.01 eV, or 1% of their mean size.", "parts_in_r²SCAN_eV": {"initial_state": -0.99, "screening": 0.29}, "alignment_and_images_included_in_r²SCAN_eV": -0.37, "reference_sites_in_r²SCAN": [{"neighbours": "4 Ga at 1.95 Å", "Bader_charge_e": -1.61}]}], "structure_in_r²SCAN": {"shape": "One B lies 0.56 Å from a 4-fold site of Ga, with 3 N at 1.46 to 1.56 Å. One Ca lies 0.31 Å from a 4-fold site of Ga, with 5 N at 2.22 to 2.89 Å. Those two atoms are 3.14 Å apart.", "largest_force_eV_per_Å": 0.02, "triplet_above_the_closed_shell_at_this_structure_and_k_point_eV": 2.98, "nearest_and_most_shifted_atoms": {"columns": "atom, x, y and z (Å from the defect's middle), Bader charge (e), and initial-state shift (eV; B 1s, Ca 2p, Ga 2p and N 1s) from its own site in the perfect crystal, or for one of the defect's own atoms from its reference", "rows": ["B1 0.000 -1.117 -1.100 +2.18 -0.83", "Ca2 0.001 1.117 1.101 +1.45 +0.40", "N3 0.000 -1.037 0.353 -1.90 -0.99", "N4 -1.354 -1.469 -1.782 -1.80 +0.06", "N5 1.353 -1.473 -1.783 -1.79 +0.06", "N6 -1.817 2.320 0.655 -1.67 -1.49", "N7 1.817 2.323 0.650 -1.67 -1.50", "N8 -0.005 1.258 3.418 -1.66 -1.17", "N9 -0.001 1.331 -1.782 -1.59 -1.16", "Ga10 -1.574 -3.368 -1.201 +1.60 -0.09", "Ga11 1.575 -3.372 -1.204 +1.60 -0.08", "Ga12 1.598 -1.580 1.312 +1.59 -0.18", "Ga13 -1.600 -1.576 1.313 +1.59 -0.18", "Ga14 -1.606 2.229 -1.243 +1.59 -0.81", "Ga15 1.603 2.232 -1.247 +1.59 -0.81", "Ga16 -1.524 -1.457 -3.764 +1.61 -0.14", "Ga17 1.625 4.048 1.365 +1.61 -0.55"]}, "references": {"B_Ga(0)": "One B lies on a 4-fold site of Ga, with 4 N at 1.66 to 1.68 Å.", "Ca_Ga(-1)": "One Ca lies on a 4-fold site of Ga, with 4 N at 2.22 to 2.24 Å."}, "primitive_cell_Å": ["3.1839 0.0000 0.0000", "-1.5920 2.7574 0.0000", "0.0000 0.0000 5.1846"], "supercell_matrix": [[3, -1, 1], [-2, -3, 2], [1, -2, -2]], "nearest_image_Å": 12.6}, "run_times": ["r²SCAN relaxation in VASP, with core levels and a triplet's single point, 3 runs (156 atoms): 773 to 1,190 s each on 16 vCPUs (AMD EPYC).", "r²SCAN relaxation of the perfect cell in VASP, with core levels (156 atoms): 701 s on 16 vCPUs (AMD EPYC).", "r²SCAN single point in VASP, and its Bader charges in critic2, 4 runs (156 atoms): 464 to 605 s each on 16 vCPUs (AMD EPYC).", "r²SCAN single points without a core hole and with each, in VASP, from a semilocal warm-up, 4 runs (156 atoms): 958 to 1,360 s each on 16 vCPUs (AMD EPYC).", "HSE06 single point without a core hole, in VASP, from a semilocal warm-up, 4 runs (156 atoms): 2,534 to 3,015 s each on 16 vCPUs (AMD EPYC, Intel Xeon).", "HSE06 single point with a core hole, in VASP, from a semilocal warm-up, 6 runs (156 atoms): 1,786 to 4,608 s each on 16 vCPUs (AMD EPYC, Intel Xeon).", "PBEsol single points without a core hole and with each, in VASP, from a semilocal warm-up, 4 runs (156 atoms): 424 to 740 s each on 16 vCPUs (AMD EPYC).", "PBEsol single point without a core hole, in VASP, from a semilocal warm-up (156 atoms): 181 s on 16 vCPUs (Intel Xeon)."]}